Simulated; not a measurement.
{"formula": "CsSrZnCl5", "space_group": "C2/c", "property": "relaxed structure and formation energy", "method": {"name": "r²SCAN+rVV10", "program": "dft"}, "notes": ["A learned potential took the relaxation's first steps, and DFT finished it. No distortion of lower symmetry was looked for, except any that an order of spins or orbitals brings, so the crystal may be unstable against one.", "The hull is built from a list of measured and predicted phases of these elements, in the same method. Most of those were relaxed by a learned potential and then loosely by DFT, which in a few left the potential's cell as it was.", "A label such as Cl1 counts that element's sites, in the structure's order.", "The formation energy is relative to bcc Cs, fcc Sr (ferromagnetic in r²SCAN+rVV10, unlike the real metal; the moments lower that metal by about 8 meV per Sr atom), hcp Zn and Cl₂ molecules.", "Our list of phases has no other structure of this formula, so none was compared.", "The gap of a halide in r²SCAN+rVV10 is typically 25 to 35% too narrow, by our tests."], "structure": {"cell": {"a": 9.249, "b": 12.587, "c": 9.915, "beta": 113.96}, "sites": [["Cs", "4e", 0, 0.3541, 0.25], ["Sr", "4a", 0, 0, 0], ["Zn", "4e", 0, 0.6888, 0.25], ["Cl", "4e", 0, 0.0942, 0.25], ["Cl", "8f", 0.1105, 0.2109, 0.6267], ["Cl", "8f", 0.1783, 0.4156, 0.9301]], "relaxed_in": "r²SCAN+rVV10", "before_relaxation": {"source": "a calculated one from the Alexandria database", "space_group": "C2/c", "cell": {"a": 9.518, "b": 12.71, "c": 10.377, "beta": 113.89}, "sites": [["Cs", "4e", 0, 0.3464, 0.25], ["Sr", "4a", 0, 0, 0], ["Zn", "4e", 0, 0.689, 0.25], ["Cl", "4e", 0, 0.0833, 0.25], ["Cl", "8f", 0.1044, 0.2112, 0.6257], ["Cl", "8f", 0.1799, 0.4201, 0.9134]]}}, "values": {"formation_energy_eV_per_atom": -2.198, "energy_above_hull_meV_per_atom": 69, "cohesive_energy_eV_per_atom": 3.57, "band_gap_eV": 5.3, "gap_is_direct": true, "least_direct_gap_eV": 5.3, "density_g_per_cm3": 2.92, "volume_Å3_per_atom": 32.96, "magnetic_order": "none", "dimensions_of_bonding": 3, "is_polar": false, "nearest_neighbours_Å": {"Zn–Cl": 2.27, "Sr–Cl": 2.75, "Cs–Cl": 3.27}, "neighbours": {"Cs": "9 Cl (5 at 3.27 to 3.45 and 4 at 3.89 to 4.20 Å) and 1 Zn at 4.21 Å", "Sr": "6 Cl (2 at 2.75, 2 at 2.94 and 2 at 2.96 Å) [SrCl₆ octahedron, angles 82 to 98°]", "Zn": "4 Cl (2 at 2.27 and 2 at 2.29 Å) [ZnCl₄ tetrahedron, angles 104 to 114°]", "Cl1": "2 Sr at 2.75 Å (129° apart) and 1 Cs at 3.27 Å", "Cl2": "1 Zn at 2.27 Å, 1 Sr at 2.94 Å and 2 Cs at 3.40 and 3.89 Å", "Cl3": "1 Zn at 2.29 Å, 1 Sr at 2.96 Å and 2 Cs at 3.45 and 4.20 Å"}, "lowest_mixture_of_other_formulas": [{"formula": "CsZnCl3", "space_group": "Pnma", "share_of_atoms": 0.625, "formation_energy_eV_per_atom": -1.867, "structure_is_from": "our own calculations"}, {"formula": "SrCl2", "space_group": "Pnma", "share_of_atoms": 0.375, "formation_energy_eV_per_atom": -2.932, "structure_is_by_analogy": true}], "energy_above_that_mixture_meV_per_atom": 69}, "notes_on_the_results": {"notes": ["Through its 6 Cl, Sr shares corners with 2 Sr (Sr–Cl–Sr 129°) and 4 Zn. Through its 4 Cl, Zn shares corners with 4 Sr. That count leaves out Cs.", "The SrCl₂ in the mixture lies 9 meV per atom below a measured form, which is in space group Fm-3m (COD 1541509).", "No moments survive from a start with parallel spins.", "The band gap is direct, at Γ."], "on_the_method": {"known_error": "On compounds with a large volume per atom in our tests, it missed measured formation enthalpies by 0.06 eV per atom and volumes by 1.7% on average. Its competing phases and elements may have used any of our builds. Put on one zero, their energies agreed within 0.13 meV per atom in nine of ten, but about one magnetic run in fifty ended in another state."}}, "run_times": {"relaxation_and_ground_state": ["The learned potential PET-MAD, first guess at the structure, which DFT may not use (16 atoms): 15 s on 4 vCPUs (AMD EPYC).", "r²SCAN+rVV10 single point, 2 runs (16 atoms): 13 s (3×3×3 k-mesh, spin-polarised) and 18 s (84 k-points) on 16 vCPUs (Intel Xeon).", "r²SCAN+rVV10 relaxation (16 atoms, 3×3×3 k-mesh, 5 steps): 12 s on 16 vCPUs (Intel Xeon).", "r²SCAN+rVV10 single point with band energies (16 atoms, 3×3×3 k-mesh, bands at 51 k-points): 24 s on 16 vCPUs (Intel Xeon).", "r²SCAN+rVV10 single point with band energies (16 atoms, 3×3×3 k-mesh, bands at 5 k-points): 29 s on 4 vCPUs (Intel Xeon).", "Together these used 21 vCPU-minutes."]}}